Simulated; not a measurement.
{"series": "β-Hydride elimination from Et in HfEtZ3, in the gas", "what_changes": "the ligand Z, which stays", "about": "These values are gathered from the members' own records, and the series may have further members that aren't given here. A pair of members is compared in the methods that have both. The methods disagree on it if two put it in opposite orders, each by more than any stated margin, and it's otherwise too close to tell if one is within that margin. Signs are counted likewise. A percentage is null where the mean size is within the margin. Agreement between methods doesn't show that they're right.", "quantities": [{"quantity": "the reaction's enthalpy at 298 K, in kJ/mol", "methods_and_checks": ["Single points, in Gaussian bases, on PBE0-D3(BJ) structures, with shared vibrational and spin–orbit terms. CCSD(T) is in a triple-zeta basis, with MP2's correction to quadruple zeta. A member may never have been made. The check that follows covers only the members that are marked as within it. On 16 measured enthalpies of reductive elimination (of H2, CH4, SiH4 or a halogen, mostly from groups 13 and 14), ωB97M-V is off by a mean of 11 kJ/mol (3.7%), and passes the marks that were set beforehand."], "members": [{"member": "HfEt4 (Z = Et)", "ωB97M-V": 123.4, "PBE0-D3(BJ)": 138.7, "r²SCAN-D4": 132.8, "ωB97M(2)": 128.3, "CCSD(T)": 122.8}, {"member": "HfEtCl3 (Z = Cl)", "ωB97M-V": 135.9, "PBE0-D3(BJ)": 152.8, "r²SCAN-D4": 148.0, "ωB97M(2)": 141.1, "CCSD(T)": 134.2}, {"member": "HfEt(NMe2)3 (Z = NMe2, dimethylamido)", "ωB97M-V": 114.0, "PBE0-D3(BJ)": 128.7, "r²SCAN-D4": 121.1, "ωB97M(2)": 116.6, "CCSD(T)": 111.8}, {"member": "HfEt(OMe)3 (Z = OMe, methoxo)", "ωB97M-V": 114.4, "PBE0-D3(BJ)": 129.7, "r²SCAN-D4": 124.2, "ωB97M(2)": 117.7, "CCSD(T)": 112.9}], "agreement": {"margin": 4.0, "all methods": {"on_each_member's_sign": {"agree": 4, "disagree": 0}, "on_each_pair's_order": {"agree": 5, "disagree": 0, "too_close_to_tell": 1}}, "PBE0-D3(BJ) against ωB97M-V": {"on_each_member's_sign": {"agree": 4, "disagree": 0}, "on_each_pair's_order": {"agree": 5, "disagree": 0, "too_close_to_tell": 1}, "mean_difference": 15.5, "mean_absolute_difference_as_percent_of_the_mean_size": 12.8, "mean_absolute_difference_in_changes_between_members_as_percent_of_their_mean_size": 8.8}, "r²SCAN-D4 against ωB97M-V": {"on_each_member's_sign": {"agree": 4, "disagree": 0}, "on_each_pair's_order": {"agree": 5, "disagree": 0, "too_close_to_tell": 1}, "mean_difference": 9.6, "mean_absolute_difference_as_percent_of_the_mean_size": 7.9, "mean_absolute_difference_in_changes_between_members_as_percent_of_their_mean_size": 20.6}, "ωB97M(2) against ωB97M-V": {"on_each_member's_sign": {"agree": 4, "disagree": 0}, "on_each_pair's_order": {"agree": 5, "disagree": 0, "too_close_to_tell": 1}, "mean_difference": 4.0, "mean_absolute_difference_as_percent_of_the_mean_size": 3.3, "mean_absolute_difference_in_changes_between_members_as_percent_of_their_mean_size": 12.6}, "CCSD(T) against ωB97M-V": {"on_each_member's_sign": {"agree": 4, "disagree": 0}, "on_each_pair's_order": {"agree": 5, "disagree": 0, "too_close_to_tell": 1}, "mean_difference": -1.5, "mean_absolute_difference_as_percent_of_the_mean_size": 1.2, "mean_absolute_difference_in_changes_between_members_as_percent_of_their_mean_size": 6.7}}}, {"quantity": "the saddle point's enthalpy over the separate reactants at 298 K, in kJ/mol", "methods_and_checks": ["Single points, in Gaussian bases, on PBE0-D3(BJ) structures, with shared vibrational and spin–orbit terms. CCSD(T) is in a triple-zeta basis, with MP2's correction to quadruple zeta. A member may never have been made. The check that follows covers only the members that are marked as within it. A check on 9 measured activation energies (of β-hydride elimination from alkyls of B, Al and Ga, and of the decay of SiH4, Si2H6 and GeH4) missed its marks, as only 5 gave a saddle in PBE0. With ωB97M-V added for such saddles, 9 of the same cases give one, and ωB97M-V is off by a mean of 10 kJ/mol (6.3%), and most on Si2H6, whose saddle lies under its products. Its changes between like molecules are 83% off, and too few are clear for a verdict."], "members": [{"member": "HfEt4 (Z = Et)", "note": "In enthalpy the saddle lies below the separate products, so parting those takes more than this barrier.", "ωB97M-V": 105.3, "PBE0-D3(BJ)": 118.5, "r²SCAN-D4": 109.4, "ωB97M(2)": 105.0, "CCSD(T)": 105.8}, {"member": "HfEtCl3 (Z = Cl)", "note": "In enthalpy the saddle lies below the separate products, so parting those takes more than this barrier.", "ωB97M-V": 128.0, "PBE0-D3(BJ)": 131.9, "r²SCAN-D4": 127.9, "ωB97M(2)": 130.0, "CCSD(T)": 129.8}, {"member": "HfEt(NMe2)3 (Z = NMe2, dimethylamido)", "ωB97M-V": 146.5, "PBE0-D3(BJ)": 146.7, "r²SCAN-D4": 137.4, "ωB97M(2)": 147.1, "CCSD(T)": 146.4}, {"member": "HfEt(OMe)3 (Z = OMe, methoxo)", "ωB97M-V": 149.0, "PBE0-D3(BJ)": 149.0, "r²SCAN-D4": 139.5, "ωB97M(2)": 150.9, "CCSD(T)": 151.7}], "agreement": {"margin": 4.0, "all methods": {"on_each_member's_sign": {"agree": 4, "disagree": 0}, "on_each_pair's_order": {"agree": 5, "disagree": 0, "too_close_to_tell": 1}}, "PBE0-D3(BJ) against ωB97M-V": {"on_each_member's_sign": {"agree": 4, "disagree": 0}, "on_each_pair's_order": {"agree": 5, "disagree": 0, "too_close_to_tell": 1}, "mean_difference": 4.32, "mean_absolute_difference_as_percent_of_the_mean_size": 3.3, "mean_absolute_difference_in_changes_between_members_as_percent_of_their_mean_size": 28.9}, "r²SCAN-D4 against ωB97M-V": {"on_each_member's_sign": {"agree": 4, "disagree": 0}, "on_each_pair's_order": {"agree": 5, "disagree": 0, "too_close_to_tell": 1}, "mean_difference": -3.65, "mean_absolute_difference_as_percent_of_the_mean_size": 4.3, "mean_absolute_difference_in_changes_between_members_as_percent_of_their_mean_size": 33.3}, "ωB97M(2) against ωB97M-V": {"on_each_member's_sign": {"agree": 4, "disagree": 0}, "on_each_pair's_order": {"agree": 5, "disagree": 0, "too_close_to_tell": 1}, "mean_difference": 1.05, "mean_absolute_difference_as_percent_of_the_mean_size": 0.9, "mean_absolute_difference_in_changes_between_members_as_percent_of_their_mean_size": 5.5}, "CCSD(T) against ωB97M-V": {"on_each_member's_sign": {"agree": 4, "disagree": 0}, "on_each_pair's_order": {"agree": 5, "disagree": 0, "too_close_to_tell": 1}, "mean_difference": 1.23, "mean_absolute_difference_as_percent_of_the_mean_size": 1.0, "mean_absolute_difference_in_changes_between_members_as_percent_of_their_mean_size": 6.5}}}]}